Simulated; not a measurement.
{"formula": "RbAs4O6At", "space_group": "P6/mmm", "property": "relaxed structure and formation energy", "method": {"name": "r²SCAN+rVV10", "program": "our DFT code", "known_error": "On layered crystals in our tests, it missed measured formation enthalpies by 0.08 eV per atom and volumes by 1.9% on average."}, "notes": ["A learned potential took the relaxation's first steps, and DFT finished it. No distortion of lower symmetry was looked for, except any that an order of spins or orbitals brings, so the crystal may be unstable against one.", "The values with spin–orbit coupling rest on a further run, with no atom moved. All the others leave it out. In our tests on six compounds, our DFT code and VASP differed by 0.01 eV per atom on average in the coupling's effect on the formation energy.", "The hull is built from a list of measured and predicted phases of these elements, in the same method. Most of those were relaxed by a learned potential and then loosely by DFT, which in a few left the potential's cell as it was.", "Our list of phases has no other structure of this formula, so none was compared.", "Nearly all the compounds of At from which the hull is built are copies of like elements' compounds, so a missing competing phase is likelier than usual.", "Spin–orbit coupling, left out unless a result names it, is strong in At. In our r²SCAN tests it raised four astatides' formation energies by 0.2 eV per At atom, lowered KAtF₄'s by as much, and narrowed the astatides' gaps by up to 0.9 eV.", "Astatine has no stable isotope, so this crystal is radioactive.", "The gap in r²SCAN+rVV10 is typically 20 to 30% too narrow, by our tests.", "With spin–orbit coupling a gap in r²SCAN+rVV10 is usually too narrow, so it needn't be nearer the real one than the gap without."], "structure": {"cell": {"a": 5.294, "c": 9.319}, "sites": [["Rb", "1a", 0, 0, 0], ["As", "4h", "1/3", "2/3", 0.2846], ["O", "6i", 0.5, 0, 0.1801], ["At", "1b", 0, 0, 0.5]], "relaxed_in": "r²SCAN+rVV10", "before_relaxation": {"source": "a guess, made by putting other elements into another crystal's structure, with its cell estimated from like compounds, by learned potentials and a fit to DFT's volumes", "space_group": "P6/mmm", "cell": {"a": 5.31, "c": 9.699}, "sites": [["Rb", "1a", 0, 0, 0], ["As", "4h", "1/3", "2/3", 0.2839], ["O", "6i", 0.5, 0, 0.1834], ["At", "1b", 0, 0, 0.5]]}}, "values": {"formation_energy_eV_per_atom": -1.387, "energy_above_hull_meV_per_atom": 0, "band_gap_eV": 2.68, "gap_is_direct": false, "least_direct_gap_eV": 3.22, "density_g_per_cm3": 5.07, "volume_Å3_per_atom": 18.85, "magnetic_order": "none", "formation_energy_with_spin_orbit_eV_per_atom": -1.37, "band_gap_with_spin_orbit_eV": 2.45, "least_direct_gap_with_spin_orbit_eV": 2.95, "dimensions_of_bonding": 2, "is_polar": false, "nearest_neighbours_Å": {"As–O": 1.81, "Rb–O": 3.13, "As–At": 3.66}, "neighbours": {"Rb": "12 O at 3.13 Å", "As": "3 O at 1.81 Å [AsO₃ trigonal pyramid]", "O": "2 As at 1.81 Å (115° apart) and 2 Rb at 3.13 Å", "At": "12 As at 3.66 Å"}, "lowest_mixture_of_other_formulas": [{"formula": "As2O3", "space_group": "P2_1/c", "share_of_atoms": 0.833, "formation_energy_eV_per_atom": -1.299, "structure_is_from": "the Materials Project"}, {"formula": "RbAt", "space_group": "Pm-3m", "share_of_atoms": 0.167, "formation_energy_eV_per_atom": -1.516, "structure_is_by_analogy": true}], "energy_above_that_mixture_meV_per_atom": -51}, "notes_on_the_results": {"notes": ["Through its 3 O, As shares corners with 3 As (As–O–As 115°). That count leaves out Rb and At.", "The strongest bonds, judged by their lengths, form layers and single At atoms, and the shortest contact between those is As–At at 3.66 Å.", "The formation energy is relative to bcc Rb, grey As, O₂ molecules and solid At₂ (a calculated form, as the solid has never been made).", "The relaxed crystal is itself among the listed phases, one built by analogy with a form of RbAs₄O₆I.", "No moments survive from a start with parallel spins.", "The band gap is indirect, from L to Γ. The least direct gap lies at M."]}, "run_times": {"relaxation_and_ground_state": ["The learned potential PET-MAD, first guess at the structure, which DFT may not use (12 atoms): 10 s on 4 vCPUs (AMD EPYC).", "Our DFT code, r²SCAN+rVV10 single point, 2 runs (12 atoms): 14 s (48 k-points) and 36 s (75 k-points, spin-polarised) on 4 vCPUs (Intel Xeon).", "Our DFT code, r²SCAN+rVV10 relaxation (12 atoms, 75 k-points, 13 steps): 2.5 min on 4 vCPUs (Intel Xeon).", "Our DFT code, r²SCAN+rVV10 relaxation (12 atoms, 196 k-points, 2 steps): 12 s on 16 vCPUs (Intel Xeon).", "Our DFT code, r²SCAN+rVV10 single point with band energies, 3 runs (12 atoms, 75 k-points): from 20 s (bands at 22 k-points) to 27 s (bands at 49 k-points) on 4 vCPUs (Intel Xeon), summing to 67 s.", "Our DFT code, r²SCAN+rVV10+SOC single point with band energies, 2 runs (12 atoms, 48 k-points): 31 s (bands at 10 k-points) and 79 s (with a search for the band edges over many further k-points) on 16 vCPUs.", "Together these used 51 vCPU-minutes."]}}